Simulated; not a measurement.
{"formula": "YCr(PO4)2", "space_group": "P-3m1", "property": "magnetic ordering temperature, exchange couplings and magnons", "method": {"name": "r²SCAN+U (U = 1 eV on Cr) fit to collinear orders' energies, with a classical Monte Carlo", "program": "The DFT code and UppASD 6.0.2", "known_error": "On oxides and fluorides with a U it was mostly too low, and came within a quarter of the measured ordering temperature for 7 of 9 in our first test but only 1 of 11 in a second, where it gave 0.1 to 2 times the measured one, and it was far too high for a ferromagnetic iodide."}, "notes": ["These values belong to the calculated collinear order, which may well not be the real one, and another order would have others.", "The couplings are from the energies of collinear orders, with the relaxed crystal held. 6 runs were made, in cells of up to 24 atoms. The k-meshes have 36 to 50 points.", "They are fitted to E = −Σ J e·e over pairs of unit vectors, so a positive J favours parallel spins. There are 3 couplings, out to 8.2 Å, which take in those of longer bonds. They have as many terms as there are energies, so nothing tests the fit.", "The model leaves out anisotropy, which can hold a collinear order against a small gain.", "The Curie–Weiss temperature is much rougher than an ordering temperature, and can have the wrong sign where couplings compete.", "A coupling's neighbours are the number of such pairs that an atom of its first site has, on average.", "With the same couplings, quantum spins S would have mean-field and Curie–Weiss temperatures (S + 1)/S times as large as these classical ones.", "With a U the couplings and magnons may still be too strong. Classical spins order too low, which can hide that in the temperature.", "The remaining notes are on the crystal's structure and ground state.", "In our tests on oxides, the gap in r²SCAN with a U missed measured ones by 0.5 eV on average, and was about as often too wide as too narrow.", "r²SCAN+U can choose the wrong magnetic order, or give one to a crystal that really has none."], "caution": "Some of these results are doubtful; see the notes after them.", "structure": {"cell": {"a": 5.059, "c": 6.425}, "sites": [["Y", "1a", 0, 0, 0], ["Cr", "1b", 0, 0, 0.5], ["P", "2d", "1/3", "2/3", 0.2234], ["O", "2d", "1/3", "2/3", 0.9874], ["O", "6i", 0.1669, 0.8331, 0.2977]], "relaxed_in": "r²SCAN+U (U = 1 eV on Cr)", "starting_structure": "a calculated one from the Alexandria database"}, "values": {"neel_temperature_K": null, "mean_field_temperature_K": null, "curie_weiss_temperature_K": -35, "model_keeps_the_order": false, "magnon_bandwidth_meV": null, "mean_spins_with_what_they_induce_μB": {"Cr": 3.0}, "chief_couplings": [{"pair": "Cr–Cr", "distance_Å": 5.06, "neighbours": 6, "spins": "67% opposed", "J_meV": -1.49}, {"pair": "Cr–Cr", "distance_Å": 6.42, "neighbours": 2, "spins": "opposed", "J_meV": -0.05}, {"pair": "Cr–Cr", "distance_Å": 8.18, "neighbours": 12, "spins": "33% opposed", "J_meV": 0.01}]}, "ground_state": {"method": "r²SCAN+U", "program": "dft", "energy_above_hull_meV_per_atom": 101, "magnetic_order": "antiferromagnetic"}, "notes_on_the_results": {"notes": ["All of one atom's couplings add up to: Cr +3.11 meV. In such a sum each counts as positive where it favours this order. In the model, parallel spins lie 6.0 meV per spin above this order, with the structure held.", "Cooled in UppASD, the model ends in a spiral or canted state, 0.75 meV per spin below this order. That gain is 32.6% of the cooled state's energy. In that state the Cr–Cr pairs at 5.06 Å that are parallel in this order have a mean cosine of −0.50, and the Cr–Cr pairs at 5.06 Å that are opposed in this order have a mean cosine of −0.50.", "In a classical Monte Carlo (UppASD) the cooled state orders at 7.2 K, against 18 K in mean field. Since that state isn't the collinear order that was calculated, neither of its temperatures is given as a value."]}, "run_times": {"this_property": ["r²SCAN+U single point, 2 runs (24 atoms, 45 k-points, spin-polarised): 9 to 10 s each on 16 vCPUs (AMD EPYC).", "r²SCAN+U single point, 4 runs (24 atoms, spin-polarised): from 11 s (50 k-points) to 17 s (36 k-points) on 4 vCPUs (AMD EPYC), summing to 59 s.", "UppASD, classical Heisenberg Monte Carlo temperature scan with the model's ground state (2 spins and 20 couplings per cell, supercells of some thousands of spins): 25 s on 16 vCPUs (AMD EPYC).", "Together these used 16 vCPU-minutes."]}}